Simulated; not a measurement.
{"formula": "AgSiF6", "space_group": "P-1", "property": "band gap and magnetic moments under pressure", "method": {"name": "r²SCAN, from cells of slightly less and more volume with the shape and atoms relaxed, at 0 K", "program": "dft", "known_error": "In our tests of r²SCAN on nine mostly stiff crystals without moments, the gap's dE/d ln V was on average 1.0 eV from the measured one and its dE/dP 7 meV per GPa, though a soft crystal's error per GPa can be many times that, and those tests say nothing of a magnet's slopes."}, "notes": ["The remaining notes are on the crystal's structure and ground state.", "r²SCAN can choose the wrong magnetic order, or give one to a crystal that really has none."], "caution": "The crystal's structure or ground state is in some doubt; see the notes after the results.", "values": {"gap_slope_with_pressure_meV_per_GPa": -34.6, "gap_slope_with_log_volume_eV": 1.11, "least_direct_gap_slope_with_log_volume_eV": 1.33, "log_moment_slope_with_log_volume": 0.02, "hydrostatic_bulk_modulus_GPa": 32.0}, "structure": {"cell": {"a": 4.832, "b": 4.94, "c": 5.177, "alpha": 114.98, "beta": 90.67, "gamma": 117.09}, "sites": [["Ag", "1a", 0, 0, 0], ["Si", "1f", 0.5, 0, 0.5], ["F", "2i", 0.1666, 0.6238, 0.3022], ["F", "2i", 0.2906, 0.1523, 0.7279], ["F", "2i", 0.4299, 0.1549, 0.2808]], "relaxed_in": "r²SCAN", "starting_structure": "a guess, made by putting other elements into another crystal's structure, and relaxing or resizing it with learned potentials"}, "ground_state": {"method": "r²SCAN", "program": "dft", "energy_above_hull_meV_per_atom": 4, "band_gap_eV": 1.0, "magnetic_order": "ferromagnetic", "kind_of_order_is_decided_in_this_method": false}, "notes_on_the_results": {"notes": ["With 2% less and more volume (steps of 0.02 in ln V), and the shape and atoms relaxed, in the same magnetic order, the pressure changes by +0.69 and −0.59 GPa, which is a bulk modulus of 32.0 GPa. Each 1% of volume changes a by 0.30%, b by 0.47% and c by 0.21%, and the angles too.", "The r²SCAN gap changes by −22 meV when squeezed and by +22 meV when stretched, so dE/d ln V is 1.11 eV and dE/dP is −34.6 meV per GPa.", "The least direct gap changes by −26 meV when squeezed and by +27 meV when stretched, so its dE/d ln V is 1.33 eV and its dE/dP is −41.4 meV per GPa.", "The integral of the spin density's size, which is 0.14 μB per atom, changes by −0.04% when squeezed and by +0.03% when stretched, so d ln m/d ln V is 0.02. The net moment doesn't change.", "The remaining notes are on the crystal's structure and ground state.", "The magnetic order is undecided, since the lowest states are too close to rank with confidence.", "The gap depends on the order: in r²SCAN and on the same k-points, another state, with opposed spins and no net moment, has a gap that is 0.10 eV wider.", "Without a U, the gap in r²SCAN of a compound with moments on an open d shell can be several times too narrow."]}, "run_times": {"this_property": ["r²SCAN relaxation in a fixed cell, 11 runs (8 atoms, 432 k-points, spin-polarised): from 13 s (1 step) to 46 s (5 steps) on 16 vCPUs, summing to 4.3 min.", "r²SCAN single point with band energies, 3 runs (8 atoms, 432 k-points, bands at 158 k-points, spin-polarised): 12 to 24 s each on 16 vCPUs, summing to 49 s.", "Together these used 82 vCPU-minutes."]}}